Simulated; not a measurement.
{"formula": "Ti5C3As2", "space_group": "R-3m", "property": "plasma frequency and Fermi velocity", "method": {"name": "r²SCAN", "program": "The DFT code and BoltzTraP2 26.3.1", "known_error": "In our tests on 28 metals, its plasma frequencies missed the measured ones by 13% in the median and were mostly too high, most of all in the magnets Fe and FeSn, at 1.7 and 2.6 times the measured."}, "notes": ["BoltzTraP2 interpolated the bands from 196 irreducible k-points. The sums over the Fermi surface are at 300 K, without spin–orbit coupling. The plasma frequency is Drude's, unscreened. All electrons are taken to have one mean free path λ, which isn't calculated. Correlations that make electrons heavier are left out."], "values": {"plasma_frequency_eV": 3.68, "rms_fermi_velocity_1e5_m_per_s": 3.29, "resistivity_times_mean_free_path_1e-16_ohm_m2": 13.2, "lowest_plasma_frequency_eV": 3.61, "highest_plasma_frequency_eV": 3.81, "resistivity_times_mean_free_path_along_best_axis_1e-16_ohm_m2": 10.4, "resistivity_times_mean_free_path_along_worst_axis_1e-16_ohm_m2": 15.1}, "structure": {"cell": {"a": 3.171, "c": 43.411}, "sites": [["Ti", "3a", 0, 0, 0], ["Ti", "6c", 0, 0, 0.1928], ["Ti", "6c", 0, 0, 0.2793], ["C", "3b", 0, 0, 0.5], ["C", "6c", 0, 0, 0.3625], ["As", "6c", 0, 0, 0.0973]], "relaxed_in": "r²SCAN", "starting_structure": "a calculated one, made by putting other elements into a structure from the Materials Project or the Crystallography Open Database and relaxing it with the learned potential PET-OMat"}, "ground_state": {"method": "r²SCAN", "program": "dft", "energy_above_hull_meV_per_atom": 6, "magnetic_order": "none"}, "notes_on_the_results": {"notes": ["The plasma frequency is 3.61 eV in the ab plane and 3.81 along c, with a root mean square of 3.68. On their own k-mesh, these sums have 0.60 states per eV and atom at the Fermi level.", "The resistivity times λ is 15.1 × 10⁻¹⁶ Ω m² in the ab plane and 10.4 along c, with a harmonic mean of 13.2."]}, "run_times": {"this_property": ["r²SCAN single point with band energies (10 atoms, 400 k-points, bands at 72 k-points): 23 s on 4 vCPUs (AMD EPYC).", "r²SCAN single point with band energies, 2 runs (10 atoms, 400 k-points): 10 s (bands at 196 k-points) and 11 s (bands at 320 k-points) on 16 vCPUs (AMD EPYC).", "BoltzTraP2, band interpolation and Boltzmann transport, 2 runs (10 atoms, 7 bands): 4 s (196 irreducible k-points) and 7 s (72 irreducible k-points) on 4 vCPUs (Intel Xeon).", "Together these used 7.9 vCPU-minutes."]}}